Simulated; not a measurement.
{"material": "amorphous SiO₂/largely crystalline HfO₂ with an oxide layer of 75% La and 25% Nb", "family": "dipole layers between amorphous silica and largely crystalline hafnia", "design": {"dopant": "Nb", "codopant": "La", "share": 75}, "added_cations_1e14_per_cm2": {"La": 5.44, "Nb": 1.81}, "method": "Learned potentials made this structure. NEP89 quenched the two films, and PET-MAD relaxed them, and then, with every mass set to 25 u, melted the middle of the stack at 5000 K, held it at 3200 K for 4.5 ps, cooled it to 1400 K in 9 ps and then to 100 K, and relaxed it. r²SCAN at 500 eV (PAW, Γ point, dipole correction) then relaxed it for up to 12 steps, towards 0.12 eV/Å. Atoms tagged 0 stayed where the potentials put them, and those tagged 2 moved as one body. The undoped stacks' and crystalline oxides' values were calculated beforehand in the DFT code, with the same PAW files. A threshold shift is the vacuum step of a blank, which is the same stack with a layer of HfO₂, less this stack's.", "check_against_measurements": "This method missed its check: for six elements, differences between mean shifts were 0.32 V off, where 0.25 was allowed and predicting no change gives 0.44. That supports a large change's direction, and not its size. The other quantities are unchecked. No measured shift was compared for Nb.", "limits": "There is no silicon channel, gate metal or fixed charge, and the layer was put at the interface by hand. The potentials have no explicit long-range electrostatics. PET-MAD's energies favour large dipoles more than r²SCAN's do, so it probably exaggerates differences between layers. The slab's free faces can set its gap. The melt's height is fixed by an assumed volume for each oxide, which the added thickness mostly repeats.", "note": "This is one small glass. Its step scatters from glass to glass by 0.6 to 1.2 V, depending on the layer, so only the mean of many is a prediction. A state's shares are as the DFT code divides it among the atoms, and another division would give other shares.", "zero_of_the_shifts": "The blank only adds HfO₂ to HfO₂, which should shift nothing, yet its vacuum step lies 0.26 ± 0.05 V from that of the stack with no layer, for an unknown cause. So the zero of these shifts is unsure by about that much, and those from the blank were mostly more negative than the measured ones.", "threshold_shift_of_all_cells_V": {"mean": -0.548, "standard_error": 0.065, "cells": 128, "mean_from_the_stack_with_no_layer": -0.283}, "r2SCAN": {"vacuum_step_hafnia_less_silica_eV": -0.7, "slab_gap_eV": 3.826, "highest_filled_state_shares": {"Si": 0.0, "O": 0.94, "Hf": 0.03, "La": 0.02, "Nb": 0.01}, "lowest_empty_state_shares": {"Si": 0.0, "O": 0.32, "Hf": 0.03, "La": 0.08, "Nb": 0.57}, "threshold_shift_V": -0.696, "largest_force_left_eV_per_angstrom": 0.096, "dopants": {"La": {"effective_coordination_number": 4.89, "oxygen_bond_angstrom": 2.385, "share_of_its_oxygens_on_Si": 0.4, "share_of_its_oxygens_on_Hf": 0.44}, "Nb": {"effective_coordination_number": 4.71, "oxygen_bond_angstrom": 1.928, "share_of_its_oxygens_on_Si": 0.1, "share_of_its_oxygens_on_Hf": 0.5}}, "Si_O_Si_bridges": 43, "oxygens_on_one_Si": 10, "O_O_bonds": 0}, "structure_from_the_learned_potentials": {"cell_angstrom": [10.5, 10.5, 29.0], "elements": "Si O O Si O O O O O O O O O O Si O O O O Si O Si O Si O O O Si O O Si O Si Si O O O O O Si O O Si Si Si Si Si O O O O O O Si Si O O O Si Si Si Si O O O O O O Si Si O O O O Hf O O Hf Hf O O Hf O O O O O Hf Hf O O Hf Hf O O Hf O O O O O Hf O O O Hf Hf Hf O O Hf O O O Hf O O O O O O O O Hf O Hf Hf Hf Hf O O O O O O O O Hf Hf Hf Hf O O O O La O La La O O Nb O O O La O La Nb O O La O O O O", "tags": "1001111100110100100000001010110110011001000101000001100100111100111110012212212222211111122211212111212122211212122211221122112121112212122211111111111111111111111111", "positions_angstrom": [[5.592, 5.28, 9.64], [6.033, 1.217, 6.07], [3.886, 8.082, 8.386], [1.343, 6.506, 13.488], [0.48, 10.05, 13.375], [9.181, 8.593, 12.203], [10.307, 0.453, 9.613], [5.144, 6.647, 10.385], [4.447, 2.524, 7.797], [1.002, 2.716, 5.033], [3.167, 3.051, 12.114], [7.413, 2.62, 11.229], [8.086, 0.843, 7.756], [1.642, 7.52, 9.586], [3.244, 1.565, 8.326], [6.092, 9.52, 7.602], [6.841, 8.179, 11.713], [9.304, 9.105, 7.805], [6.905, 5.936, 5.799], [1.547, 9.244, 5.637], [5.449, 5.414, 8.049], [9.769, 4.477, 8.266], [0.288, 3.91, 7.166], [2.596, 6.413, 5.76], [5.23, 1.418, 14.508], [10.462, 9.365, 5.358], [9.817, 1.921, 12.195], [6.982, 0.121, 6.772], [8.405, 8.73, 17.734], [0.792, 1.159, 18.346], [2.14, 1.703, 5.648], [7.107, 5.022, 10.104], [4.069, 8.13, 13.963], [4.805, 9.402, 8.573], [7.857, 9.764, 5.704], [8.993, 3.425, 9.223], [2.392, 4.871, 10.168], [8.753, 5.523, 7.576], [1.642, 5.239, 5.162], [3.236, 3.57, 10.613], [5.622, 3.816, 5.898], [9.032, 7.354, 5.741], [8.516, 5.862, 6.012], [8.253, 1.781, 12.415], [4.952, 2.414, 6.246], [9.905, 8.946, 13.692], [9.152, 8.893, 6.17], [4.192, 6.049, 5.741], [2.104, 0.169, 5.096], [2.278, 7.878, 5.055], [9.487, 4.816, 5.151], [2.815, 2.159, 9.78], [8.041, 9.708, 9.924], [5.515, 5.344, 6.413], [2.284, 7.912, 8.137], [5.181, 9.357, 10.145], [2.138, 6.531, 7.315], [2.01, 1.713, 7.284], [9.051, 10.39, 8.797], [7.947, 9.387, 11.476], [1.261, 6.054, 10.257], [8.213, 3.913, 10.572], [3.814, 0.082, 8.164], [1.738, 9.137, 7.241], [0.044, 5.433, 9.392], [8.682, 9.151, 14.766], [4.321, 8.188, 12.341], [4.783, 4.014, 10.29], [5.314, 8.066, 11.124], [0.465, 4.179, 5.576], [3.65, 2.209, 5.299], [2.773, 7.111, 13.993], [7.233, 10.062, 23.9], [1.985, 3.05, 23.918], [7.252, 8.323, 19.773], [1.985, 10.055, 23.906], [4.428, 6.547, 23.967], [4.946, 6.367, 18.497], [5.857, 3.051, 22.426], [9.672, 3.054, 23.964], [7.232, 3.058, 23.894], [0.612, 10.056, 22.434], [9.674, 6.558, 23.958], [0.068, 7.465, 14.004], [3.48, 10.449, 16.96], [8.448, 6.686, 19.607], [8.73, 1.215, 18.178], [1.982, 4.937, 19.729], [7.406, 1.403, 19.855], [1.985, 6.558, 23.916], [4.428, 3.045, 23.962], [0.614, 3.057, 22.443], [7.13, 8.477, 16.037], [3.664, 2.639, 16.418], [9.998, 4.805, 22.148], [9.906, 10.064, 18.66], [2.021, 8.303, 21.954], [0.734, 10.046, 20.333], [6.052, 10.268, 20.236], [4.456, 5.536, 16.559], [7.269, 8.305, 21.949], [7.549, 4.718, 19.818], [9.996, 8.307, 22.142], [6.016, 6.5, 20.296], [2.024, 4.808, 21.961], [8.527, 8.306, 23.531], [3.277, 1.298, 23.539], [4.874, 10.354, 18.4], [8.763, 2.974, 20.075], [7.271, 4.813, 21.945], [2.136, 1.137, 19.834], [4.428, 10.048, 23.964], [6.166, 1.587, 18.126], [9.674, 10.056, 23.957], [8.524, 1.306, 23.528], [7.268, 1.306, 21.942], [6.225, 10.101, 16.53], [5.487, 8.413, 18.65], [9.996, 1.309, 22.144], [4.741, 1.299, 22.142], [6.073, 5.237, 13.753], [0.971, 4.566, 18.019], [4.746, 4.802, 22.151], [3.277, 8.297, 23.54], [6.201, 3.046, 20.337], [4.823, 3.171, 17.974], [8.524, 4.805, 23.531], [1.886, 8.281, 19.787], [5.858, 10.051, 22.432], [6.341, 3.634, 15.995], [3.055, 6.856, 19.066], [0.589, 8.445, 18.248], [2.021, 1.31, 21.954], [4.745, 8.299, 22.149], [0.827, 6.527, 20.326], [7.234, 6.557, 23.91], [1.118, 3.059, 20.189], [0.615, 6.556, 22.439], [5.863, 6.552, 22.436], [3.28, 4.799, 23.544], [10.064, 2.961, 18.417], [8.546, 9.95, 20.083], [3.792, 4.483, 19.118], [2.178, 1.546, 14.461], [7.687, 2.399, 13.772], [5.441, 3.118, 13.092], [3.59, 9.61, 14.347], [8.217, 6.26, 13.028], [7.638, 1.67, 16.039], [8.781, 4.537, 18.152], [3.836, 1.736, 19.072], [3.638, 0.805, 15.3], [6.188, 4.693, 18.36], [5.438, 7.73, 14.785], [7.675, 0.241, 12.307], [9.632, 6.531, 17.63], [6.545, 6.846, 17.126], [1.502, 3.458, 15.653], [6.137, 5.462, 15.698], [1.067, 5.114, 14.195], [7.982, 6.362, 15.283], [1.1, 0.889, 11.68], [9.001, 4.627, 11.759], [1.106, 6.408, 11.846], [9.943, 2.752, 16.389], [3.206, 9.824, 19.608]]}, "structure_after_r2SCAN": {"cell_angstrom": [10.5, 10.5, 29.0], "elements": "Si O O Si O O O O O O O O O O Si O O O O Si O Si O Si O O O Si O O Si O Si Si O O O O O Si O O Si Si Si Si Si O O O O O O Si Si O O O Si Si Si Si O O O O O O Si Si O O O O Hf O O Hf Hf O O Hf O O O O O Hf Hf O O Hf Hf O O Hf O O O O O Hf O O O Hf Hf Hf O O Hf O O O Hf O O O O O O O O Hf O Hf Hf Hf Hf O O O O O O O O Hf Hf Hf Hf O O O O La O La La O O Nb O O O La O La Nb O O La O O O O", "tags": "1001111100110100100000001010110110011001000101000001100100111100111110012212212222211111122211212111212122211212122211221122112121112212122211111111111111111111111111", "positions_angstrom": [[5.563, 5.236, 9.628], [6.033, 1.217, 6.07], [3.886, 8.082, 8.386], [1.032, 6.449, 13.43], [0.147, 10.027, 13.447], [9.034, 8.486, 12.108], [10.204, 0.406, 9.668], [5.144, 6.627, 10.298], [4.447, 2.524, 7.797], [1.002, 2.716, 5.033], [3.005, 3.144, 12.072], [7.355, 2.488, 11.021], [8.086, 0.843, 7.756], [1.606, 7.548, 9.57], [3.244, 1.565, 8.326], [6.092, 9.52, 7.602], [6.657, 8.173, 11.764], [9.304, 9.105, 7.805], [6.905, 5.936, 5.799], [1.547, 9.244, 5.637], [5.449, 5.414, 8.049], [9.769, 4.477, 8.266], [0.288, 3.91, 7.166], [2.596, 6.413, 5.76], [4.919, 1.249, 14.24], [10.462, 9.365, 5.358], [9.697, 1.901, 12.199], [6.982, 0.121, 6.772], [7.865, 8.597, 17.489], [0.234, 1.024, 17.952], [2.14, 1.703, 5.648], [7.07, 4.952, 10.079], [3.723, 8.035, 13.74], [4.805, 9.402, 8.573], [7.857, 9.764, 5.704], [8.994, 3.388, 9.162], [2.34, 4.938, 10.121], [8.753, 5.523, 7.576], [1.642, 5.239, 5.162], [3.131, 3.61, 10.567], [5.622, 3.816, 5.898], [9.032, 7.354, 5.741], [8.516, 5.862, 6.012], [8.127, 1.725, 12.287], [4.952, 2.414, 6.246], [9.612, 8.878, 13.646], [9.152, 8.893, 6.17], [4.192, 6.049, 5.741], [2.104, 0.169, 5.096], [2.278, 7.878, 5.055], [9.487, 4.816, 5.151], [2.772, 2.184, 9.749], [7.928, 9.613, 9.867], [5.515, 5.344, 6.413], [2.284, 7.912, 8.137], [5.115, 9.362, 10.157], [2.138, 6.531, 7.315], [2.01, 1.713, 7.284], [8.984, 10.356, 8.816], [7.806, 9.314, 11.423], [1.188, 6.092, 10.232], [8.167, 3.818, 10.499], [3.814, 0.082, 8.164], [1.738, 9.137, 7.241], [-0.009, 5.457, 9.371], [8.304, 9.045, 14.619], [4.012, 7.98, 12.132], [4.703, 4.0, 10.265], [5.183, 8.017, 11.079], [0.465, 4.179, 5.576], [3.65, 2.209, 5.299], [2.471, 7.003, 13.916], [6.613, 9.926, 23.492], [1.365, 2.915, 23.509], [6.686, 8.171, 19.368], [1.366, 9.92, 23.497], [3.809, 6.412, 23.558], [4.344, 6.252, 18.102], [5.238, 2.915, 22.018], [9.053, 2.919, 23.555], [6.613, 2.922, 23.485], [-0.007, 9.92, 22.025], [9.054, 6.422, 23.549], [-0.209, 7.415, 13.991], [2.958, 10.3, 16.555], [7.874, 6.538, 19.303], [8.179, 1.095, 17.861], [1.418, 4.81, 19.33], [6.823, 1.268, 19.479], [1.365, 6.422, 23.508], [3.809, 2.91, 23.553], [-0.005, 2.921, 22.034], [6.673, 8.353, 15.762], [3.17, 2.487, 16.085], [9.378, 4.67, 21.74], [9.328, 9.932, 18.315], [1.402, 8.168, 21.546], [0.141, 9.908, 19.942], [5.458, 10.137, 19.85], [4.01, 5.512, 16.114], [6.65, 8.169, 21.54], [6.958, 4.611, 19.422], [9.376, 8.171, 21.734], [5.421, 6.315, 19.878], [1.404, 4.672, 21.552], [7.908, 8.17, 23.122], [2.657, 1.162, 23.131], [4.295, 10.202, 18.049], [8.152, 2.856, 19.73], [6.651, 4.678, 21.536], [1.546, 0.994, 19.445], [3.808, 9.912, 23.556], [5.61, 1.431, 17.76], [9.054, 9.92, 23.548], [7.904, 1.17, 23.119], [6.648, 1.171, 21.534], [5.717, 9.936, 16.257], [4.838, 8.271, 18.326], [9.377, 1.173, 21.735], [4.122, 1.163, 21.734], [5.87, 5.234, 13.569], [0.422, 4.412, 17.623], [4.127, 4.666, 21.743], [2.657, 8.162, 23.131], [5.563, 2.936, 19.889], [4.295, 3.005, 17.685], [7.905, 4.67, 23.123], [1.31, 8.144, 19.384], [5.239, 9.916, 22.023], [5.825, 3.452, 15.562], [2.433, 6.71, 18.617], [0.044, 8.348, 17.845], [1.401, 1.175, 21.546], [4.125, 8.164, 21.74], [0.233, 6.384, 19.896], [6.615, 6.421, 23.502], [0.512, 2.931, 19.79], [-0.004, 6.421, 22.031], [5.244, 6.416, 22.028], [2.66, 4.663, 23.136], [9.488, 2.834, 18.093], [7.955, 9.827, 19.743], [3.25, 4.388, 18.732], [1.867, 1.468, 14.004], [7.455, 2.386, 13.575], [5.238, 3.105, 12.978], [3.225, 9.541, 13.961], [8.061, 6.125, 12.948], [7.127, 1.459, 15.718], [8.228, 4.408, 17.803], [3.258, 1.594, 18.727], [3.27, 0.714, 14.959], [5.657, 4.568, 17.856], [5.086, 7.675, 14.553], [7.575, 0.178, 12.241], [9.167, 6.391, 17.312], [6.092, 6.766, 16.919], [0.922, 3.214, 15.314], [5.779, 5.33, 15.53], [0.633, 5.054, 14.061], [7.687, 6.244, 15.195], [0.985, 0.796, 11.746], [8.927, 4.508, 11.711], [0.893, 6.436, 11.788], [9.385, 2.592, 16.065], [2.603, 9.693, 19.212]]}, "run_times": ["melt and quench of 2 cells with the learned potential PET-MAD, 64 runs (166 atoms): 2,450 to 6,468 s each on 4 vCPUs (AMD EPYC, Intel Xeon).", "r²SCAN relaxation, 128 runs (166 atoms): 124 to 1,191 s each on 16 vCPUs (AMD EPYC, Intel Xeon).", "HSE06 single point, 4 runs (166 atoms): 526 to 824 s each on 16 vCPUs (AMD EPYC, Intel Xeon)."]}